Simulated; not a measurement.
{"series": "Ions by the loss of a monomer from the dimer of CuX, in the gas", "what_changes": "the ligand X", "about": "These values are gathered from the members' own records, and the series may have further members that aren't given here. A pair of members is compared in the methods that have both. The methods disagree on it if two put it in opposite orders, each by more than any stated margin, and it's otherwise too close to tell if one is within that margin. Signs are counted likewise. A percentage is null where the mean size is within the margin. Agreement between methods doesn't show that they're right.", "quantities": [{"quantity": "the threshold at 0 K of dissociative ionisation, in eV", "methods_and_checks": ["A threshold is the least energy that an electron has to bring for the parts at rest, with no barrier or resonance calculated, and a negative one means that the step gives out energy. Single points in PySCF, in a triple-zeta basis with diffuse functions (quadruple zeta for CCSD(T)), on ωB97X-D3(BJ) structures, with a shared spin–orbit shift and, unless the value is vertical, zero-point energy. A member may never have been made. Each ion has the lowest form that any start reached. Other isomers weren't searched for, and may lie lower. The check that follows covers only the members that are marked as within it. On 16 measured thresholds of dissociative ionisation (of halomethanes, three hydrides and three carbonyls), ωB97M-V is off by a mean of 0.25 eV (2.1%), which passes the limit of 3% that was set beforehand, as do its trends."], "members": [{"member": "e⁻ + [CuH]2 → CuH⁺ + CuH + 2 e⁻ (X = H)", "ωB97M-V": 10.58, "PBE0-D3(BJ)": 10.62, "r²SCAN-D4": 10.91, "B2GP-PLYP-D3(BJ)": 11.36, "CCSD(T)": 10.86}, {"member": "e⁻ + [CuF]2 → CuF⁺ + CuF + 2 e⁻ (X = F)", "note": "ωB97M-V is 0.38 eV from CCSD(T) for this value, so the main value is unsure.", "ωB97M-V": 12.13, "PBE0-D3(BJ)": 12.12, "r²SCAN-D4": 12.49, "B2GP-PLYP-D3(BJ)": 12.87, "CCSD(T)": 12.51}, {"member": "e⁻ + [CuCl]2 → CuCl⁺ + CuCl + 2 e⁻ (X = Cl)", "ωB97M-V": 12.22, "PBE0-D3(BJ)": 12.14, "r²SCAN-D4": 12.21, "B2GP-PLYP-D3(BJ)": 12.36, "CCSD(T)": 12.47}, {"member": "e⁻ + [CuBr]2 → CuBr⁺ + CuBr + 2 e⁻ (X = Br)", "ωB97M-V": 11.73, "PBE0-D3(BJ)": 11.76, "r²SCAN-D4": 11.87, "B2GP-PLYP-D3(BJ)": 11.91, "CCSD(T)": 12.0}, {"member": "e⁻ + [CuI]2 → CuI⁺ + CuI + 2 e⁻ (X = I)", "note": "The spin–orbit shift, which is only rough for a transition metal's ions, is 0.32 eV for this value.", "ωB97M-V": 11.08, "PBE0-D3(BJ)": 11.19, "r²SCAN-D4": 11.33, "B2GP-PLYP-D3(BJ)": 11.29, "CCSD(T)": 11.31}, {"member": "e⁻ + [Cu(iPr-amd)]2 → Cu(iPr-amd)⁺ + Cu(iPr-amd) + 2 e⁻ (X = iPr-amd, N,N'-diisopropylacetamidinato)", "ωB97M-V": 10.81, "PBE0-D3(BJ)": 10.84, "r²SCAN-D4": 11.27, "B2GP-PLYP-D3(BJ)": 11.32}], "agreement": {"margin": 0.05, "all methods": {"on_each_member's_sign": {"agree": 6, "disagree": 0}, "on_each_pair's_order": {"agree": 11, "disagree": 2, "too_close_to_tell": 2}}, "PBE0-D3(BJ) against ωB97M-V": {"on_each_member's_sign": {"agree": 6, "disagree": 0}, "on_each_pair's_order": {"agree": 14, "disagree": 0, "too_close_to_tell": 1}, "mean_difference": 0.02, "mean_absolute_difference_as_percent_of_the_mean_size": 0.4, "mean_absolute_difference_in_changes_between_members_as_percent_of_their_mean_size": 8.6}, "r²SCAN-D4 against ωB97M-V": {"on_each_member's_sign": {"agree": 6, "disagree": 0}, "on_each_pair's_order": {"agree": 14, "disagree": 1}, "mean_difference": 0.255, "mean_absolute_difference_as_percent_of_the_mean_size": 2.3, "mean_absolute_difference_in_changes_between_members_as_percent_of_their_mean_size": 24.1}, "B2GP-PLYP-D3(BJ) against ωB97M-V": {"on_each_member's_sign": {"agree": 6, "disagree": 0}, "on_each_pair's_order": {"agree": 11, "disagree": 2, "too_close_to_tell": 2}, "mean_difference": 0.427, "mean_absolute_difference_as_percent_of_the_mean_size": 3.7, "mean_absolute_difference_in_changes_between_members_as_percent_of_their_mean_size": 40.4}, "CCSD(T) against ωB97M-V": {"on_each_member's_sign": {"agree": 5, "disagree": 0}, "on_each_pair's_order": {"agree": 9, "disagree": 0, "too_close_to_tell": 1}, "mean_difference": 0.282, "mean_absolute_difference_as_percent_of_the_mean_size": 2.4, "mean_absolute_difference_in_changes_between_members_as_percent_of_their_mean_size": 7.6}}}, {"quantity": "the threshold at 0 K of dissociative attachment, with the electron on what remains, in eV", "methods_and_checks": ["A threshold is the least energy that an electron has to bring for the parts at rest, with no barrier or resonance calculated, and a negative one means that the step gives out energy. Single points in PySCF, in a triple-zeta basis with diffuse functions (quadruple zeta for CCSD(T)), on ωB97X-D3(BJ) structures, with a shared spin–orbit shift and, unless the value is vertical, zero-point energy. A member may never have been made. Each ion has the lowest form that any start reached. Other isomers weren't searched for, and may lie lower. Thresholds of attachment aren't checked against measurements."], "members": [{"member": "e⁻ + [CuH]2 → CuH⁻ + CuH (X = H)", "ωB97M-V": 0.88, "PBE0-D3(BJ)": 0.79, "r²SCAN-D4": 0.88, "B2GP-PLYP-D3(BJ)": 1.0, "CCSD(T)": 0.98}, {"member": "e⁻ + [CuF]2 → CuF⁻ + CuF (X = F)", "ωB97M-V": 0.58, "PBE0-D3(BJ)": 0.52, "r²SCAN-D4": 0.69, "B2GP-PLYP-D3(BJ)": 0.66, "CCSD(T)": 0.75}, {"member": "e⁻ + [CuCl]2 → CuCl⁻ + CuCl (X = Cl)", "ωB97M-V": 0.9, "PBE0-D3(BJ)": 0.8, "r²SCAN-D4": 0.81, "B2GP-PLYP-D3(BJ)": 0.91, "CCSD(T)": 1.01}, {"member": "e⁻ + [CuBr]2 → CuBr⁻ + CuBr (X = Br)", "ωB97M-V": 0.95, "PBE0-D3(BJ)": 0.87, "r²SCAN-D4": 0.89, "B2GP-PLYP-D3(BJ)": 1.01, "CCSD(T)": 1.07}, {"member": "e⁻ + [CuI]2 → CuI⁻ + CuI (X = I)", "ωB97M-V": 1.0, "PBE0-D3(BJ)": 0.96, "r²SCAN-D4": 1.0, "B2GP-PLYP-D3(BJ)": 1.14, "CCSD(T)": 1.13}, {"member": "e⁻ + [Cu(iPr-amd)]2 → Cu(iPr-amd)⁻ (rearranged) + Cu(iPr-amd) (X = iPr-amd, N,N'-diisopropylacetamidinato)", "note": "Cu(iPr-amd)⁻ has 1 stretched or broken Cu–N bond (4.15 Å). So this value isn't comparable with an intact ion's.", "ωB97M-V": 3.33, "PBE0-D3(BJ)": 3.39, "r²SCAN-D4": 3.67, "B2GP-PLYP-D3(BJ)": 3.68}], "agreement": {"margin": 0.05, "all methods": {"on_each_member's_sign": {"agree": 6, "disagree": 0}, "on_each_pair's_order": {"agree": 11, "disagree": 0, "too_close_to_tell": 4}}, "PBE0-D3(BJ) against ωB97M-V": {"on_each_member's_sign": {"agree": 6, "disagree": 0}, "on_each_pair's_order": {"agree": 12, "disagree": 0, "too_close_to_tell": 3}, "mean_difference": -0.0517, "mean_absolute_difference_as_percent_of_the_mean_size": 5.6, "mean_absolute_difference_in_changes_between_members_as_percent_of_their_mean_size": 6.9}, "r²SCAN-D4 against ωB97M-V": {"on_each_member's_sign": {"agree": 6, "disagree": 0}, "on_each_pair's_order": {"agree": 11, "disagree": 0, "too_close_to_tell": 4}, "mean_difference": 0.05, "mean_absolute_difference_as_percent_of_the_mean_size": 7.9, "mean_absolute_difference_in_changes_between_members_as_percent_of_their_mean_size": 18.8}, "B2GP-PLYP-D3(BJ) against ωB97M-V": {"on_each_member's_sign": {"agree": 6, "disagree": 0}, "on_each_pair's_order": {"agree": 11, "disagree": 0, "too_close_to_tell": 4}, "mean_difference": 0.127, "mean_absolute_difference_as_percent_of_the_mean_size": 9.9, "mean_absolute_difference_in_changes_between_members_as_percent_of_their_mean_size": 14.0}, "CCSD(T) against ωB97M-V": {"on_each_member's_sign": {"agree": 5, "disagree": 0}, "on_each_pair's_order": {"agree": 7, "disagree": 0, "too_close_to_tell": 3}, "mean_difference": 0.126, "mean_absolute_difference_as_percent_of_the_mean_size": 14.6, "mean_absolute_difference_in_changes_between_members_as_percent_of_their_mean_size": 17.6}}}]}